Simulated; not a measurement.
{"formula": "Na2U2O7", "space_group": "C2/m", "property": "refractive index and optical absorption", "method": {"name": "r²SCAN with spin–orbit coupling, by independent particles, with the shift that would give HSE06's gap without the coupling, and without excitons, local fields or phonons", "program": "dft", "known_error": "In our tests it missed 15 measured gaps of compounds of Tl, Pb or Bi by 0.4 eV on average, mostly too low, and eight refractive indices were 4% too high."}, "notes": ["Each transition is smeared by 0.1 eV, which limits how well an onset is placed.", "The onsets share the error of HSE06's gap.", "The remaining notes are on the crystal's structure and ground state.", "Where empty 5f levels set the gap, that in r²SCAN can be far narrower than a hybrid functional's, and we haven't tested it against measurement.", "With spin–orbit coupling a gap in r²SCAN is usually too narrow, so it needn't be nearer the real one than the gap without."], "caution": "Some of these results are doubtful; see the notes after them.", "values": {"refractive_index_at_long_wavelengths": 1.95, "electronic_permittivity": 3.81, "refractive_index_at_589_nm": 2.01, "refractive_index_at_589_nm_by_polarisation": {"along b": 1.99, "at 38° from a": 2.01, "at 17° from c": 2.03}, "birefringence_at_long_wavelengths": 0.061, "birefringence_at_589_nm": 0.043, "abbe_number": 21, "onset_of_direct_absorption_at_1_per_μm_eV": 3.51, "onset_above_band_gap_eV": 0.39, "onset_of_direct_absorption_at_10_per_μm_eV": 4.25, "direct_absorption_at_589_nm_per_μm": 0, "efficiency_of_an_ideal_solar_cell_0.5_μm_thick_by_direct_absorption_percent": 1.2}, "structure": {"cell": {"a": 12.806, "b": 7.805, "c": 6.902, "beta": 111.62}, "sites": [["Na", "2a", 0, 0, 0], ["Na", "2b", 0, 0.5, 0], ["Na", "4h", 0, 0.2455, 0.5], ["U", "4e", 0.25, 0.25, 0], ["U", "4i", 0.2593, 0, 0.5426], ["O", "4i", 0.1053, 0, 0.4488], ["O", "4i", 0.289, 0, 0.8986], ["O", "4i", 0.4148, 0, 0.6321], ["O", "8j", 0.0953, 0.2099, 0.89], ["O", "8j", 0.2431, 0.2958, 0.6811]], "relaxed_in": "r²SCAN", "starting_structure": "a calculated one from the Materials Project"}, "ground_state": {"method": "r²SCAN", "program": "dft", "energy_above_hull_meV_per_atom": 0, "magnetic_order": "none"}, "notes_on_the_results": {"notes": ["Every transition is moved up by 1.68 eV, which without the coupling would make the least direct gap 3.70 eV, as in HSE06. The coupling narrows r²SCAN's least direct gap by 0.36 eV, to 1.66 eV, which the shift makes 3.34 eV. It narrows r²SCAN's band gap by 0.50 eV, and the same change turns the 3.63 eV in HSE06 into 3.13 eV.", "Some polarisation reaches 1 per μm at 3.45 eV, and at 4.37 eV all of them do, a spread of 0.92 eV. The first polarisation lies along b and the last perpendicular to the bc plane, 90° apart.", "Up to 10 eV, the mean ε₂, smoothed, has peaks of 2.3 at 4.6 eV, 2.6 at 5.7 eV and 2.9 at 8.7 eV.", "Sunlight (AM1.5G) offers 1.3 mA/cm² above the band gap of 3.13 eV, of which a film 500 nm thick on a mirror, with no reflection at its front, absorbs 0.5 by direct transitions. With only the radiative loss of a perfect absorber with that gap, a film's efficiency would be 1.2%. That is as uncertain as the absorption near the edge.", "Without the coupling, by the same functional and shift, absorption would reach 1 per μm at 3.84 eV, which is 0.21 eV above its band gap of 3.63 eV; the spread between polarisations would be 0.91 eV; the index at 589 nm would be 2.01; the Abbe number would be 22.6; a film's efficiency would be 0.2%.", "With an empty 5f shell, the real absorption can begin far under HSE06's gap. UO₃'s begins about 1 eV under it (Wei et al., Chem. Sci. 16, 6744, 2025), and uranyl salts absorb from 2.5 eV (Skrodzki et al., Sci. Rep. 8, 11629, 2018), though our HSE06 gives UO₂F₂ a gap of 5.0 eV. The shift exceeds the unshifted direct gap with the coupling, so the strength of the absorption near the edge is uncertain. r²SCAN misplaces the f levels of uranium, so the transitions from or to them are unreliable.", "A uranyl group also absorbs light from about 2.5 eV (Skrodzki et al., 2018, Sci. Rep. 8, 11629), by an excitation within the group, which a band gap leaves out."]}, "run_times": {"this_property": ["r²SCAN single point (22 atoms, 30 k-points): 20 s on 4 vCPUs (AMD EPYC).", "HSE06 single point with band energies (22 atoms, 30 k-points, bands at 4 k-points): 2.4 min on 16 vCPUs (AMD EPYC).", "r²SCAN+SOC single point with band energies (22 atoms, 30 k-points, with a search for the band edges over many further k-points): 5.9 min on 16 vCPUs (AMD EPYC).", "r²SCAN+SOC single point with independent-particle optics (22 atoms, 105 k-points, 840-point k-mesh for the optics, 232 empty bands): 46 min on 32 vCPUs (AMD EPYC).", "r²SCAN single point with independent-particle optics (22 atoms, 105 k-points, 840-point k-mesh for the optics, 116 empty bands): 3.3 min on 16 vCPUs (AMD EPYC).", "r²SCAN single point with independent-particle optics (22 atoms, 60 k-points, 116 empty bands): 9.3 min on 4 vCPUs (AMD EPYC).", "Together these used 28 vCPU-hours."]}}